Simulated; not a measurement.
{"material": "Pm-3m HoMg(110) on P6₃/mmc V₂AlC(0001)", "family": "joints between two conductors", "design": {"substrate": "V2AlC", "film": "HoMg", "fit": 1}, "method": "One abrupt interface between two stoichiometric slabs in vacuum, at 0 K, with the film strained to the substrate. Indices are on the axes of each space group's standard setting. Each crystal was relaxed beforehand in r²SCAN+rVV10 in VASP. The learned potential PET-MAD ranked its faces and endings, and with D3 chose the arrangement, and but for magnetic metals and some other magnets set the film's thinning and inner displacements and each slab's far face, which DFT holds as they are. r²SCAN+rVV10 in our DFT code (PAW, 480 eV, dipole correction) relaxed up to 6 Å on each side of the interface, and the same atoms of each slab alone, for up to three pairs of endings. The values are those of the pair with the highest work of separation less the cost of its two cuts, which is the potential's less what the bare slabs gain in DFT.", "check_against_measurements": {"summary": "The works were compared with published values for 30 pairs. The 6 pairs of solid elements, whose values rest on estimated surface energies, were 0.27 J/m² off (root mean square), but the 24 of a metal on a carbide, nitride or boride, mostly measured as liquid drops and then raised by 28% (the median by which the solid metals' calculated surface energies exceed their liquids' measured surface tensions), were 1.3 J/m² too high on average, and their differences hardly beat predicting none (1.15 against 1.26 J/m²). The work functions of 41 faces, nearly all of elements, were 0.31 eV off, and 0.11 eV too low on average. Works between other compounds, and the distance, are unchecked. About a fifth of the library was added after this comparison: most of its magnets, ordered alloys and semimetals, every crystal of over 24 atoms, and those with Pr, Nd or a noble gas.", "properties": {"work of separation": {"bar": "missed, with an error in a change of 1.18 J/m², against a bar of 0.45 and 1.44 for predicting no change", "least_change_taken_as_resolved": "1.45 J/m²"}, "contact potential": {"bar": "missed, with an error in a change of 0.41 eV, against a bar of 0.30 and 0.82 for predicting no change", "least_change_taken_as_resolved": "0.45 eV"}}}, "known_limit": "Where our DFT code holds a lanthanide's 4f shell in the core, it uses pslibrary's PAW files with an added f projector. That projector was set by agreement with VASP, so a repeat in VASP isn't wholly independent.", "warnings": ["The 4f electrons of Ho are held in the core, as for a trivalent atom, by pslibrary's PAW files with an added f projector that was set by agreement with VASP.", "Nothing tests how far the two crystals would react in time, or whether this interface could be grown. Other faces, endings or oxygen contents can give very different values."], "substrate": {"formula": "V2AlC", "space_group": "P6_3/mmc", "lattice_lengths_A": [2.88, 2.88, 13.097], "face": "(0001)", "cells_in_the_ending": 1, "outer_planes_before_relaxing": "V, C at 1.1 Å, V at 2.3 Å", "on_the_relaxed_bare_face": "each element's outermost atom lies at a depth of 0.0 Å for V, 1.0 Å for C and 4.4 Å for Al", "bare_work_function_eV": 4.91}, "film": {"formula": "HoMg", "space_group": "Pm-3m", "lattice_lengths_A": [3.764, 3.764, 3.764], "face": "(110)", "cells_in_the_ending": 1, "outer_planes_before_relaxing": "HoMg, HoMg at 2.7 Å", "on_the_relaxed_bare_face": "each element's outermost atom lies at a depth of 0.0 Å for Mg and 0.3 Å for Ho", "note": "The lattice lengths are the unstrained crystal's, and the bare levels the strained film's.", "bare_work_function_eV": 3.84}, "fit": "4 cells of HoMg(110) on 11 of V₂AlC(0001), with [001] along [5-4-10], in 79.0 Å² and 128 atoms; the film is strained by +2.5% and −3.9% in the plane and −0.3% along its normal", "values": {"work_of_separation_J_per_m2": 3.23, "shortest_distance_across_A": 2.73, "contact_potential_eV": -1.06}, "standard_errors": {}, "definitions": {"work_of_separation_J_per_m2": "The energy to part the interface into two relaxed slabs, with the film still strained.", "shortest_distance_across_A": "The shortest distance between an atom of the substrate and one of the film.", "contact_potential_eV": "The film's work function less the substrate's, on the bare faces that join."}, "search": ["the learned potential PET-MAD, with D3's dispersion, relaxed 32 placings of 2 pairs of endings, and has a work of separation of 3.54 J/m² for this one", "V₂AlC ends, before relaxing and in one cell of its face, in V, C at 1.1 Å, V at 2.3 Å", "HoMg ends, before relaxing and in one cell of its face, in HoMg, HoMg at 2.7 Å", "the potential has no spin, and was given Y in place of Ho"], "other_endings": ["in the same DFT with V₂AlC ending in Al, V at 2.1 Å, which ranks 0.76 J/m² behind: contact potential −0.41 eV and work of separation 2.50 J/m², with a bare work function of 4.25 eV for V₂AlC and Mg–Al nearest across (its joined cell's furthest atom, of Mg, moved 0.40 Å)"], "bonding": "shortest distance across 2.73 Å (Ho–V, the film's atom first); contacts within 1.17 times their covalent radii and 0.7 Å of both atoms' shortest: Ho–V 11.4 per nm² at 2.73–3.24 Å, Mg–V 13.9 per nm² at 2.75–3.29 Å", "structure": {"cell_A": [[-1.44, 7.482, 0.0], [-10.079, -2.494, 0.0], [0.0, 0.0, 38.4]], "symbols": "Al V C V Al V C V Al V C V Al V C V Al V C V Al V C V Al V C V Al V C V Al V C V Al V C V Al V C V Al V C V Al V C V Al V C V Al V C V Al V C V Al V C V Al V C V Al V C V Al V C V Al V C V Al V C V Ho Mg Ho Mg Ho Mg Ho Mg Ho Mg Ho Mg Ho Mg Ho Mg Ho Mg Ho Mg Ho Mg Ho Mg Ho Mg Ho Mg Ho Mg Ho Mg Ho Mg Ho Mg Ho Mg Ho Mg", "substrate_atoms": 88, "positions_from_the_learned_potential_A": [[-8.64, 1.67, 7.04], [-7.2, 0.83, 9.24], [-8.64, 0.0, 10.37], [-8.64, 1.67, 11.5], [-7.2, 0.83, 13.65], [-8.64, 1.65, 15.8], [-8.64, -0.04, 16.9], [-7.25, 0.79, 18.03], [-10.08, 4.16, 7.04], [-8.64, 3.33, 9.24], [-10.08, 2.5, 10.37], [-10.08, 4.16, 11.5], [-8.64, 3.33, 13.65], [-10.07, 4.14, 15.79], [-10.06, 2.47, 16.93], [-8.61, 3.33, 18.04], [-5.76, 1.67, 7.04], [-4.32, 0.83, 9.24], [-5.76, 0.0, 10.37], [-5.76, 1.67, 11.5], [-4.32, 0.83, 13.65], [-5.75, 1.67, 15.81], [-5.76, 0.02, 16.95], [-4.34, 0.91, 18.03], [-7.2, 4.16, 7.04], [-5.76, 3.33, 9.24], [-7.2, 2.5, 10.37], [-7.2, 4.16, 11.5], [-5.76, 3.33, 13.65], [-7.19, 4.15, 15.81], [-7.2, 2.47, 16.93], [-5.8, 3.33, 18.06], [-7.2, -0.83, 7.04], [-7.2, 5.82, 9.24], [-8.64, 4.99, 10.37], [-7.2, -0.83, 11.5], [-7.2, 5.82, 13.65], [-7.18, -0.83, 15.79], [-8.61, 4.98, 16.91], [-7.21, 5.86, 18.07], [-2.88, 1.67, 7.04], [-1.44, 0.83, 9.24], [-2.88, 0.0, 10.37], [-2.88, 1.67, 11.5], [-1.44, 0.83, 13.65], [-2.88, 1.66, 15.82], [-2.89, 0.01, 16.98], [-1.42, 0.81, 18.08], [-4.32, 4.16, 7.04], [-2.88, 3.33, 9.24], [-4.32, 2.5, 10.37], [-4.32, 4.16, 11.5], [-2.88, 3.33, 13.65], [-4.32, 4.18, 15.83], [-4.32, 2.54, 16.95], [-2.85, 3.34, 18.05], [-4.32, -0.83, 7.04], [-4.32, 5.82, 9.24], [-5.76, 4.99, 10.37], [-4.32, -0.83, 11.5], [-4.32, 5.82, 13.65], [-4.31, -0.83, 15.83], [-5.76, 5.0, 16.98], [-4.32, 5.84, 18.11], [-10.08, -0.83, 7.04], [-8.64, -1.66, 9.24], [-10.08, -2.49, 10.37], [-10.08, -0.83, 11.5], [-8.64, -1.66, 13.65], [-10.1, -0.84, 15.8], [-1.45, 7.46, 16.92], [-8.63, -1.73, 17.95], [-1.44, 4.16, 7.04], [-10.08, 0.83, 9.24], [-1.44, 2.5, 10.37], [-1.44, 4.16, 11.5], [-10.08, 0.83, 13.65], [-1.44, 4.15, 15.81], [-1.44, 2.47, 16.94], [-10.06, 0.78, 18.05], [-2.88, 6.65, 7.04], [-1.44, 5.82, 9.24], [-2.88, 4.99, 10.37], [-2.88, 6.65, 11.5], [-1.44, 5.82, 13.65], [-2.9, 6.64, 15.82], [-2.89, 5.0, 16.96], [-1.41, 5.79, 18.03], [-9.62, 2.51, 31.25], [-7.46, 5.0, 31.36], [-7.09, 3.13, 28.71], [-9.97, 4.38, 28.64], [-9.61, 2.5, 26.0], [-7.45, 5.0, 26.0], [-7.1, 3.12, 23.37], [-9.96, 4.4, 23.29], [-9.77, 2.38, 20.64], [-7.44, 4.66, 20.52], [-4.58, 3.75, 31.25], [-2.42, 6.25, 31.36], [-2.05, 4.37, 28.71], [-4.93, 5.62, 28.64], [-4.57, 3.75, 26.0], [-2.41, 6.25, 26.0], [-2.04, 4.39, 23.32], [-4.93, 5.6, 23.38], [-4.37, 3.9, 20.63], [-2.45, 6.54, 20.48], [-8.9, -1.23, 31.25], [-6.74, 1.26, 31.36], [-6.37, -0.61, 28.71], [-9.25, 0.64, 28.64], [-8.89, -1.24, 26.0], [-6.73, 1.26, 26.0], [-6.36, -0.61, 23.28], [-9.25, 0.61, 23.37], [-8.68, -1.1, 20.61], [-6.63, 1.61, 20.52], [-3.86, 0.01, 31.25], [-1.7, 2.51, 31.36], [-1.33, 0.63, 28.71], [-4.21, 1.88, 28.64], [-3.85, 0.01, 26.0], [-1.69, 2.5, 26.0], [-1.34, 0.63, 23.34], [-4.21, 1.9, 23.3], [-4.03, -0.13, 20.65], [-1.67, 2.28, 20.5]], "relaxed_positions_A": [[-8.64, 1.67, 7.04], [-7.2, 0.83, 9.24], [-8.64, 0.0, 10.37], [-8.64, 1.67, 11.5], [-7.2, 0.83, 13.65], [-8.64, 1.65, 15.79], [-8.64, -0.04, 16.9], [-7.23, 0.78, 18.0], [-10.08, 4.16, 7.04], [-8.64, 3.33, 9.24], [-10.08, 2.5, 10.37], [-10.08, 4.16, 11.5], [-8.64, 3.33, 13.65], [-10.07, 4.13, 15.78], [-10.06, 2.47, 16.93], [-8.63, 3.34, 18.03], [-5.76, 1.67, 7.04], [-4.32, 0.83, 9.24], [-5.76, 0.0, 10.37], [-5.76, 1.67, 11.5], [-4.32, 0.83, 13.65], [-5.76, 1.67, 15.8], [-5.75, 0.01, 16.92], [-4.32, 0.88, 18.0], [-7.2, 4.16, 7.04], [-5.76, 3.33, 9.24], [-7.2, 2.5, 10.37], [-7.2, 4.16, 11.5], [-5.76, 3.33, 13.65], [-7.18, 4.14, 15.81], [-7.2, 2.47, 16.94], [-5.79, 3.31, 18.07], [-7.2, -0.83, 7.04], [-7.2, 5.82, 9.24], [-8.64, 4.99, 10.37], [-7.2, -0.83, 11.5], [-7.2, 5.82, 13.65], [-7.18, -0.84, 15.78], [-8.61, 4.98, 16.9], [-7.19, 5.86, 18.04], [-2.88, 1.67, 7.04], [-1.44, 0.83, 9.24], [-2.88, 0.0, 10.37], [-2.88, 1.67, 11.5], [-1.44, 0.83, 13.65], [-2.88, 1.66, 15.81], [-2.88, 0.01, 16.95], [-1.43, 0.81, 18.06], [-4.32, 4.16, 7.04], [-2.88, 3.33, 9.24], [-4.32, 2.5, 10.37], [-4.32, 4.16, 11.5], [-2.88, 3.33, 13.65], [-4.32, 4.17, 15.83], [-4.32, 2.53, 16.95], [-2.86, 3.34, 18.05], [-4.32, -0.83, 7.04], [-4.32, 5.82, 9.24], [-5.76, 4.99, 10.37], [-4.32, -0.83, 11.5], [-4.32, 5.82, 13.65], [-4.31, -0.84, 15.81], [-5.76, 4.99, 16.98], [-4.33, 5.86, 18.1], [-10.08, -0.83, 7.04], [-8.64, -1.66, 9.24], [-10.08, -2.49, 10.37], [-10.08, -0.83, 11.5], [-8.64, -1.66, 13.65], [-10.09, -0.85, 15.8], [-1.45, 7.45, 16.93], [-8.61, -1.73, 17.96], [-1.44, 4.16, 7.04], [-10.08, 0.83, 9.24], [-1.44, 2.5, 10.37], [-1.44, 4.16, 11.5], [-10.08, 0.83, 13.65], [-1.44, 4.14, 15.82], [-1.43, 2.47, 16.96], [-10.04, 0.79, 18.05], [-2.88, 6.65, 7.04], [-1.44, 5.82, 9.24], [-2.88, 4.99, 10.37], [-2.88, 6.65, 11.5], [-1.44, 5.82, 13.65], [-2.89, 6.64, 15.81], [-2.89, 4.99, 16.97], [-1.41, 5.79, 18.03], [-9.64, 2.6, 31.2], [-7.48, 5.09, 31.32], [-7.11, 3.22, 28.67], [-9.99, 4.47, 28.6], [-9.63, 2.6, 25.95], [-7.47, 5.09, 25.95], [-7.1, 3.23, 23.35], [-9.98, 4.45, 23.27], [-9.87, 2.46, 20.62], [-7.47, 4.71, 20.53], [-4.6, 3.84, 31.2], [-2.44, 6.34, 31.32], [-2.08, 4.47, 28.67], [-4.95, 5.72, 28.6], [-4.59, 3.84, 25.95], [-2.43, 6.34, 25.95], [-2.07, 4.47, 23.32], [-4.95, 5.74, 23.34], [-4.38, 4.02, 20.65], [-2.54, 6.64, 20.49], [-8.92, -1.14, 31.2], [-6.76, 1.35, 31.32], [-6.39, -0.52, 28.67], [-9.27, 0.73, 28.6], [-8.91, -1.14, 25.95], [-6.75, 1.35, 25.95], [-6.39, -0.53, 23.26], [-9.27, 0.72, 23.31], [-8.74, -1.09, 20.61], [-6.74, 1.71, 20.54], [-3.88, 0.1, 31.2], [-1.72, 2.6, 31.32], [-1.36, 0.72, 28.67], [-4.23, 1.97, 28.6], [-3.87, 0.1, 25.95], [-1.71, 2.6, 25.95], [-1.34, 0.73, 23.29], [-4.23, 1.97, 23.27], [-4.1, 0.01, 20.62], [-1.68, 2.33, 20.52]], "largest_force_eV_per_A": 0.029}, "run_times": ["structure search with the learned potential PET-MAD and D3 (128 atoms): 150 s on 16 vCPUs (AMD EPYC).", "r²SCAN+rVV10 relaxation of a slab in our DFT code, 5 runs (40 to 128 atoms): 41 to 267 s each on 16 vCPUs (AMD EPYC, Intel Xeon).", "r²SCAN+rVV10 single point of a slab in our DFT code, 5 runs (40 to 128 atoms): 24 to 410 s each on 16 vCPUs (AMD EPYC)."]}